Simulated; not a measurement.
{"formula": "Bi4SbS7", "space_group": "Cm", "property": "relaxed structure and formation energy", "method": {"name": "r²SCAN+rVV10", "program": "dft", "known_error": "On compounds with a large volume per atom in our tests, it missed measured formation enthalpies by 0.06 eV per atom and volumes by 1.7% on average. Its competing phases and elements may have used one too. Put on one zero, their energies agreed within 0.13 meV per atom in nine of ten, but about one magnetic run in fifty ended in another state."}, "notes": ["A learned potential took the relaxation's first steps, and DFT finished it. No distortion of lower symmetry was looked for, except any that an order of spins or orbitals brings, so the crystal may be unstable against one.", "The values with spin–orbit coupling rest on a further run, with no atom moved. All the others leave it out. In our tests on four compounds of Pb, formation energies lay 0.12 eV per atom below measured enthalpies on average without the coupling, and 0.03 below with it.", "The hull is built from a list of measured and predicted phases of these elements, in the same method. Most of those were relaxed by a learned potential and then loosely by DFT, which in a few left the potential's cell as it was.", "Without spin–orbit coupling, which lowers free atoms of Tl, Pb, Bi and Po, the cohesive energy is too high.", "The states at the Fermi level are averaged over about 0.1 eV.", "A label such as Bi1 counts that element's sites, in the structure's order.", "Our list of phases has no other structure of this formula, so none was compared."], "values": {"formation_energy_eV_per_atom": -0.336, "energy_above_hull_meV_per_atom": 87, "cohesive_energy_eV_per_atom": 3.21, "band_gap_eV": 0.0, "states_at_fermi_level_per_eV_per_atom": 0.31, "unenhanced_sommerfeld_coefficient_mJ_per_K2_per_mol_of_atoms": 0.72, "density_g_per_cm3": 6.44, "volume_Å3_per_atom": 25.4, "magnetic_order": "none", "formation_energy_with_spin_orbit_eV_per_atom": -0.263, "band_gap_with_spin_orbit_eV": 0.0, "states_at_fermi_level_with_spin_orbit_per_eV_per_atom": 0.26, "dimensions_of_bonding": 3, "is_polar": true, "nearest_neighbours_Å": {"Sb–S": 2.55, "Bi–S": 2.72}, "neighbours": {"Bi1 and Bi2": "6 S at 2.73 to 2.90 Å [BiS₆ octahedron, angles 81 to 99°]", "Bi3 and Bi4": "7 S at 2.72 to 3.32 Å [1 more S at 3.92 to 3.96 Å]", "Sb": "6 S at 2.55 to 2.99 Å [SbS₆ octahedron, uneven bonds, angles 82 to 97°]", "S1": "3 Bi (2 at 2.72 and 1 at 2.76 Å) and 1 Sb at 2.99 Å", "S2": "3 Bi (1 at 2.73 and 2 at 3.32 Å) and 2 Sb at 2.76 Å", "S3 and S5": "5 Bi at 2.74 to 3.05 Å", "S4": "2 Bi at 2.77 Å and 2 Sb at 2.81 Å", "S6": "1 Sb at 2.55 Å and 4 Bi (2 at 2.90 and 2 at 3.30 Å)", "S7": "4 Bi (2 at 2.72, 1 at 2.80 and 1 at 2.87 Å)"}, "shortest_distances_of_other_pairs_Å": {"Bi–Sb": 3.76}, "lowest_mixture_of_other_formulas": [{"formula": "Bi2S3", "space_group": "Pnma", "share_of_atoms": 0.833, "formation_energy_eV_per_atom": -0.454, "structure_is_from": "the Materials Project"}, {"formula": "Sb2S3", "space_group": "Pnma", "share_of_atoms": 0.139, "formation_energy_eV_per_atom": -0.319, "structure_is_from": "the Materials Project"}, {"formula": "Sb", "share_of_atoms": 0.028}], "energy_above_that_mixture_meV_per_atom": 87}, "structure": {"cell": {"a": 13.025, "b": 4.12, "c": 11.749, "beta": 104.81}, "sites": [["Bi", "2a", 0, 0, 0], ["Bi", "2a", 0.1114, 0, 0.4412], ["Bi", "2a", 0.3122, 0, 0.1821], ["Bi", "2a", 0.6869, 0, 0.8253], ["Sb", "2a", 0.8709, 0, 0.5625], ["S", "2a", 0.0463, 0, 0.7834], ["S", "2a", 0.2692, 0, 0.645], ["S", "2a", 0.344, 0, 0.9601], ["S", "2a", 0.4949, 0, 0.5039], ["S", "2a", 0.6564, 0, 0.0486], ["S", "2a", 0.7351, 0, 0.3633], ["S", "2a", 0.9538, 0, 0.2198]], "relaxed_in": "r²SCAN+rVV10", "before_relaxation": {"source": "a calculated one from the Alexandria database", "space_group": "Cm", "cell": {"a": 13.367, "b": 4.09, "c": 12.061, "beta": 105.06}, "sites": [["Bi", "2a", 0, 0, 0], ["Bi", "2a", 0.1116, 0, 0.4383], ["Bi", "2a", 0.3132, 0, 0.1776], ["Bi", "2a", 0.6859, 0, 0.8307], ["Sb", "2a", 0.8697, 0, 0.5613], ["S", "2a", 0.0462, 0, 0.7863], ["S", "2a", 0.2679, 0, 0.6392], ["S", "2a", 0.3437, 0, 0.9596], ["S", "2a", 0.4957, 0, 0.5031], ["S", "2a", 0.6567, 0, 0.049], ["S", "2a", 0.7362, 0, 0.3652], ["S", "2a", 0.9544, 0, 0.2167]]}}, "notes_on_the_results": {"notes": ["The formation energy is relative to rhombohedral Bi, rhombohedral Sb and orthorhombic S₈.", "No moments survive from a start with parallel spins.", "Its Fermi level lies about 0.7 eV above a gap of about 0.7 eV, with 1 electron between them for every 12 atoms."]}, "run_times": {"relaxation_and_ground_state": ["The learned potential PET-MAD, first guess at the structure, which DFT may not use (12 atoms): 11 s on 4 vCPUs (AMD EPYC).", "r²SCAN+rVV10 single point (12 atoms, 36 k-points, spin-polarised): 35 s on 4 vCPUs (AMD EPYC).", "r²SCAN+rVV10 single point, 2 runs (12 atoms, 120 k-points, light settings): 10 s and 12 s (spin-polarised) on 16 vCPUs (AMD EPYC).", "r²SCAN+rVV10 relaxation, 2 runs (12 atoms): 33 s (120 k-points, 12 steps) and 53 s (400 k-points, 8 steps) on 16 vCPUs (AMD EPYC).", "r²SCAN+rVV10 single point with band energies (12 atoms, 150 k-points, bands at 236 k-points): 38 s on 16 vCPUs (AMD EPYC).", "r²SCAN+rVV10 single point with density of states (12 atoms, 80 k-points, 640-point k-mesh for the density of states): 20 s on 16 vCPUs (AMD EPYC).", "r²SCAN+rVV10+SOC single point with density of states (12 atoms, 80 k-points, 640-point k-mesh for the density of states): 91 s on 16 vCPUs (AMD EPYC).", "Together these used 72 vCPU-minutes."]}}